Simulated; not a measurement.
{"formula": "ThRuHg", "space_group": "Cmcm", "property": "electric field gradients and quadrupole couplings", "method": {"name": "r²SCAN", "program": "dft", "known_error": "These runs use's own PAW data, which differ from the ground state's."}, "notes": ["The gradients are for atoms at rest. Vzz is the tensor's principal value of largest size. A coupling is the size of eQVzz/h, for the isotope's tabulated quadrupole moment Q (Stone, IAEA, INDC(NDS)-0833, 2021).", "Spin–orbit coupling is left out, which can move the gradients at and beside Th and Hg. In our tests it moved some heavy elements' by next to nothing, and Bi's in Bi₂Se₃ by over half.", "We haven't compared a gradient at Th and Hg with measurement, so the known error doesn't cover it."], "caution": "Some of these results are doubtful; see the notes after them.", "structure": {"cell": {"a": 3.825, "b": 18.115, "c": 3.912}, "sites": [["Th", "4c", 0, 0.0906, 0.25], ["Ru", "4c", 0, 0.4405, 0.25], ["Hg", "4c", 0, 0.2872, 0.25]], "relaxed_in": "r²SCAN", "starting_structure": "a calculated one from the Alexandria database"}, "values": {"sites": {"Th": {"Vzz_1e21_V_per_m2": -23.1, "asymmetry": 0.4, "isotope": "229Th", "quadrupole_coupling_size_MHz": 1739, "highest_NQR_line_MHz": 507}, "Ru": {"Vzz_1e21_V_per_m2": -12.6, "asymmetry": 0.27, "isotope": "101Ru", "quadrupole_coupling_size_MHz": 141, "highest_NQR_line_MHz": 41.6}, "Hg": {"Vzz_1e21_V_per_m2": -27.4, "asymmetry": 0.09, "Vzz_axis": "along b (towards a neighbouring Ru)", "isotope": "201Hg", "quadrupole_coupling_size_MHz": 257, "highest_NQR_line_MHz": 128}}}, "ground_state": {"method": "r²SCAN", "program": "dft", "energy_above_hull_meV_per_atom": 0, "magnetic_order": "none"}, "notes_on_the_results": {"notes": ["At Th and Ru, a coarser mesh of k-points may change the gradient by up to a quarter, or by 0.04 × 10²¹ V/m² where it is small."]}, "run_times": {"this_property": ["r²SCAN single point with electric field gradients (6 atoms, 3,000 k-points): 2.5 min on 4 vCPUs (Intel Xeon).", "r²SCAN single point with electric field gradients on a coarser k-mesh as a check (6 atoms, 1,512 k-points): 46 s on 4 vCPUs (Intel Xeon).", "Together these used 13 vCPU-minutes."]}}